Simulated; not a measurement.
{"formula": "CaGaSi", "space_group": "P-6m2", "property": "Bader charges", "method": {"name": "r²SCAN, with Bader's analysis of the density", "program": "our DFT code", "known_error": "In our tests on over 100 crystals, our DFT code's and VASP's mean charges of an element differed by 0.01 e in the median, and by about 0.3 e at most, in perchlorates, where our DFT code's match a calculation with all the electrons."}, "notes": ["A Bader charge is not an oxidation state: in a salt it's usually smaller, and in an alloy it also counts how the atoms share the space.", "Our own script averages the atoms' charges, and gives any maximum of the density on a bond between two like atoms of a non-metal or metalloid to those atoms.", "Electrons between the atoms, as in an electride, count as an atom's unless the density has a maximum there."], "values": {"mean_charges_e": {"Ca": 1.37, "Ga": -0.52, "Si": -0.86}, "mean_basin_volumes_Å3": {"Ca": 14.5, "Ga": 23.3, "Si": 26.4}}, "structure": {"cell": {"a": 4.112, "c": 4.384}, "sites": [["Ca", "1a", 0, 0, 0], ["Ga", "1d", "1/3", "2/3", 0.5], ["Si", "1f", "2/3", "1/3", 0.5]], "relaxed_in": "r²SCAN", "starting_structure": "a calculated one from the Materials Project"}, "ground_state": {"method": "r²SCAN", "program": "our DFT code", "energy_above_hull_meV_per_atom": 3, "magnetic_order": "none"}, "run_times": {"this_property": ["Our DFT code, r²SCAN single point with Bader charges (3 atoms, 3,840 k-points): 12 s on 4 vCPUs (AMD EPYC)."]}}